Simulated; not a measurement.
{"reaction": "Zr(OMe)4 + HF → ZrF(OMe)3 + MeOH", "what": "Exchange of OMe in tetramethoxozirconium with HF, in the gas", "ligands": {"OMe": "methoxo"}, "about": "Each species is calculated as one uncharged molecule in vacuum, in its lowest form found, whatever its form in a real solid, liquid or vapour. Molecules are chosen to fill series, and some have never been made.", "series": ["Exchange of OMe in M(OMe)4 with HF, in the gas", "Exchange of X in ZrX4 with HF, in the gas", "Exchange of OMe in Zr(OMe)4 with a co-reactant, in the gas"], "method": {"program": "The DFT code, in Gaussian basis sets, with all electrons and scalar relativity (X2C).", "structures": "Shapes, conformers and spins were searched with the learned potential OrbMol-v2. The lowest few of each spin were then relaxed in PBE0-D3(BJ), which also gave the harmonic vibrations. That used x2c-TZVPPall on C and H, and the energies' basis on other atoms.", "energies": "Single points on those structures, each with a search for lower electronic states, in x2c-TZVPPall (quadruple zeta from K on) with added diffuse functions, and with no counterpoise correction. Open shells are unrestricted, and so is a singlet where that lowers it. Each species has the spin that is lowest in ωB97M-V, which is the main method. ωB97M(2) is a double hybrid.", "CCSD(T)": "On restricted Hartree–Fock orbitals, in x2c-TZVPPall, plus MP2's change on going to x2c-QZVPPall with added diffuse functions. Hf to Hg instead have cc-pwCVTZ-PP and cc-pwCVQZ-PP, with core potentials. The valence is correlated, with any shells just under it, and the rest is frozen. It isn't extrapolated to a complete basis.", "thermal_terms": "An ideal gas at 1 bar, of rigid rotors with PBE0-D3(BJ)'s unscaled harmonic vibrations. The entropy of modes under about 100 cm⁻¹ is damped by Grimme's formula. Only one conformer counts, so entropies and free energies of floppy molecules are rough. All the methods share these terms, and the spin–orbit shift.", "charges_and_bond_orders": "Intrinsic charges and spin populations come from the DFT code's own form of intrinsic atomic orbitals, and bond orders are Wiberg–Mayer indices in similar orbitals.", "spin_orbit_coupling": "Its shift is that of self-consistent two-component PBE0, in a triple-zeta basis with spin–orbit core potentials on heavy atoms. A light degenerate radical has its first-order lowering instead, and a free F, Cl or Br atom has its hydride's shift plus that lowering (an atom's from the DFT code's built-in PBE atom)."}, "check_against_measurements": "This reaction counts as unchecked, as the check had too few cases like it. On 30 measured exchange enthalpies (nearly all the mean, per ligand, of replacing all of a centre's halides, methyls or hydrides with HF or water), ωB97M-V is off by a mean of 5 kJ/mol (11%), and passes the marks that were set beforehand.", "check_of_the_search": "Of 139 random reactions that were searched again, with 2.5 times the effort and other random starts, 0 of 263 species and 2 of 32 saddles came out over 4 kJ/mol lower. The largest fall in a barrier was 41 kJ/mol (13%). The reaction enthalpies moved by a mean of 0.1 kJ/mol (0.04%). That leaves out 1 whose repeat hadn't ended.", "products_less_reactants": {"enthalpy_at_298_K_kJ_per_mol": {"ωB97M-V": -49.7, "PBE0-D3(BJ)": -47.5, "r²SCAN-D4": -51.6, "ωB97M(2)": -47.5, "CCSD(T)": -42.1}, "agreement": "The 5 values agree on its sign. They span 10 kJ/mol, or 19% of ωB97M-V's.", "its_parts_kJ_per_mol": {"ωB97M-V electronic energy": -53.4, "spin–orbit shift": 0.0, "PBE0-D3(BJ) zero-point energy": 8.2, "heating to 298 K": -4.5}, "PBE0-D3(BJ)_entropy_at_298_K_J_per_mol_K": 24, "ωB97M-V_Gibbs_energy_at_1_bar_kJ_per_mol": {"298 K": -57, "500 K": -64, "700 K": -72}, "D3(BJ)_dispersion's_part_of_PBE0's_value_kJ_per_mol": 3.8}, "barrier": {"path": "One step, in the reactant's spin, in which one molecule of the co-reactant binds to the centre, and passes a hydrogen to the leaving ligand's donor atom. No other mechanism was searched, and one may be faster. Any complex of the two reactants isn't calculated here. Where a Lewis acid meets a base such as NH3 or H2O, the barrier from their complex can be higher by 100 kJ/mol or more.", "search": "It's the lowest found in 40 tries with the learned potential OrbMol-v2, refined in PBE0-D3(BJ). Only the potential's own saddle, which lies close by, was followed downhill to both sides.", "check_against_measurements": "This kind of step is unchecked, as the check had no such case. A check on 9 measured activation energies (of β-hydride elimination from alkyls of B, Al and Ga, and of the decay of SiH4, Si2H6 and GeH4) missed its marks, as only 5 gave a saddle in PBE0. With ωB97M-V added for such saddles, 9 of the same cases give one, and ωB97M-V is off by a mean of 10 kJ/mol (6.3%), and most on Si2H6, whose saddle lies under its products. Its changes between like molecules are 83% off, and too few are clear for a verdict.", "notes": ["The saddle lies below the separate reactants, which first bind to each other."], "from_the_separate_reactants_to_the_saddle_without_tunnelling": {"enthalpy_at_298_K_kJ_per_mol": {"ωB97M-V": -43.3, "PBE0-D3(BJ)": -43.6, "r²SCAN-D4": -53.6, "ωB97M(2)": -40.4, "CCSD(T)": -39.7}, "agreement": "The 5 values agree on its sign. They span 14 kJ/mol, or 32% of ωB97M-V's.", "its_parts_kJ_per_mol": {"ωB97M-V electronic energy": -41.0, "spin–orbit shift": 0.0, "PBE0-D3(BJ) zero-point energy": 3.6, "heating to 298 K": -6.0}, "PBE0-D3(BJ)_entropy_at_298_K_J_per_mol_K": -131, "ωB97M-V_Gibbs_energy_at_1_bar_kJ_per_mol": {"298 K": -4, "500 K": 23, "700 K": 50}, "D3(BJ)_dispersion's_part_of_PBE0's_value_kJ_per_mol": -6.5}, "saddle_in_PBE0-D3(BJ)": {"imaginary_wavenumber_cm⁻¹": 181, "breaking": [{"bond": "F–H", "length_Å": 1.071, "order": 0.43}, {"bond": "Zr–O", "length_Å": 2.092, "order": 0.55}], "forming": [{"bond": "O–H", "length_Å": 1.282, "order": 0.35}, {"bond": "Zr–F", "length_Å": 2.357, "order": 0.21}], "moving_hydrogen's_intrinsic_charge_e": 0.43, "centre's_intrinsic_charge_e": 1.65, "atoms_Å": "Zr 0.000 0.000 0.000; C -1.866 -0.718 2.613; O -1.175 -0.446 1.442; H -2.946 -0.663 2.445; H -1.628 -1.722 2.979; H -1.601 0.002 3.394; C -1.616 -1.103 -2.654; O -0.938 -0.566 -1.573; H -1.002 -1.853 -3.165; H -2.545 -1.583 -2.331; H -1.871 -0.322 -3.379; C 2.782 -1.749 0.186; O 1.603 -1.044 0.003; H 3.163 -2.118 -0.772; H 2.623 -2.609 0.845; H 3.548 -1.109 0.638; C -0.165 2.928 -1.585; O 0.138 2.005 -0.578; H 0.749 3.384 -1.977; H -0.682 2.427 -2.406; H -0.812 3.721 -1.199; F 1.059 1.565 1.408; H 0.740 2.119 0.548"}}, "rates": {"method": "Transition-state theory for this one path, with no tunnelling or recrossing, for a free precursor molecule in 100 Pa of the co-reactant. It's capped where the step or its reverse would outrun the collisions of hard spheres 5 Å across. Where the two bind by over about 90 kJ/mol, most of the precursor can be held as their complex, and reacts more slowly than this. It's the forward rate alone, in the high-pressure limit, so a small molecule at a reactor's pressure can be far slower, and a surface far faster. The rates aren't checked against measurements, and an error of 10 kJ/mol changes one 8-fold at 300 °C. The methods share their entropies, whose error can be tenfold too, and isn't in the spread.", "200 °C": "In every method it's at the cap that the reactants' meeting sets, 10^6.9 per s, so the energies don't limit it.", "300 °C": {"log10_of_the_rate_per_s": {"ωB97M-V": 6.9, "PBE0-D3(BJ)": 6.9, "r²SCAN-D4": 6.9, "ωB97M(2)": 6.8, "CCSD(T)": 6.8}, "spread_across_methods_in_powers_of_ten": 0.2, "at the cap that the reactants' meeting sets": ["ωB97M-V", "PBE0-D3(BJ)", "r²SCAN-D4"]}, "400 °C": {"log10_of_the_rate_per_s": {"ωB97M-V": 6.5, "PBE0-D3(BJ)": 6.6, "r²SCAN-D4": 6.9, "ωB97M(2)": 6.3, "CCSD(T)": 6.3}, "spread_across_methods_in_powers_of_ten": 0.6, "at the cap that the reactants' meeting sets": ["r²SCAN-D4"], "in_ωB97M-V": {"set_by": "the saddle", "ΔH_kJ_per_mol": -45, "log10_of_the_prefactor_of_exp(−ΔH/RT)_per_s": 3.0}}}, "species": [{"species": "Zr(OMe)4", "name": "tetramethoxozirconium", "formula": "C4H12O4Zr", "spin": "singlet", "starts_relaxed": {"by the learned potential": 32, "by DFT, until clearly higher": 1}, "in_PBE0-D3(BJ)": {"bonds_to_the_centre": [{"ligand": "OMe", "count": 4, "distances_Å": {"Zr–O": 1.925}, "bond_order": 0.95, "relaxed_force_constant_N_per_m": 377, "ligand's_intrinsic_charge_e": -0.4}], "angles_degrees": {"O–Zr–O": [109, 110]}, "centre's_charge_e": {"intrinsic": 1.61, "Bader": 2.65}, "dipole_moment_D": 0.03, "highest_filled_level_eV": -7.53, "orbital_gap_eV": 7.26, "zero_point_energy_kJ_per_mol": 433.3, "entropy_at_298_K_J_per_mol_K": 524, "strongest_harmonic_infrared_bands_[cm⁻¹,km/mol]": [[217, 103], [521, 440], [1214, 2109], [3001, 506], [3067, 322]], "atoms_Å": "Zr 0.000 0.000 0.000; C -1.742 -0.353 2.793; O -1.010 -0.211 1.626; H -2.672 -0.900 2.606; H -1.169 -0.903 3.548; H -2.002 0.626 3.211; C -1.536 -1.560 -2.483; O -0.898 -0.911 -1.440; H -0.898 -2.345 -2.902; H -2.468 -2.024 -2.142; H -1.782 -0.857 -3.287; C 3.031 -1.268 0.408; O 1.761 -0.743 0.234; H 3.212 -2.089 -0.294; H 3.156 -1.656 1.424; H 3.796 -0.502 0.240; C 0.242 3.221 -0.722; O 0.145 1.873 -0.421; H 1.284 3.504 -0.905; H -0.339 3.462 -1.619; H -0.137 3.833 0.103"}}, {"species": "HF", "name": "hydrogen fluoride", "formula": "HF", "smiles": "F", "spin": "singlet"}, {"species": "ZrF(OMe)3", "name": "fluorotrimethoxozirconium", "formula": "C3H9FO3Zr", "spin": "singlet", "starts_relaxed": {"by the learned potential": 32, "by DFT, until clearly higher": 1}, "in_PBE0-D3(BJ)": {"bonds_to_the_centre": [{"ligand": "F", "count": 1, "distances_Å": {"Zr–F": 1.926}, "bond_order": 0.76, "relaxed_force_constant_N_per_m": 349, "ligand's_intrinsic_charge_e": -0.54}, {"ligand": "OMe", "count": 3, "distances_Å": {"Zr–O": 1.915}, "bond_order": 0.98, "relaxed_force_constant_N_per_m": 395, "ligand's_intrinsic_charge_e": -0.38}], "angles_degrees": {"F–Zr–O": [109], "O–Zr–O": [110]}, "centre's_charge_e": {"intrinsic": 1.69, "Bader": 2.67}, "dipole_moment_D": 2.77, "highest_filled_level_eV": -7.89, "orbital_gap_eV": 7.51, "zero_point_energy_kJ_per_mol": 331.1, "entropy_at_298_K_J_per_mol_K": 483, "strongest_harmonic_infrared_bands_[cm⁻¹,km/mol]": [[532, 292], [626, 188], [1209, 1420], [3011, 318], [3080, 208]], "atoms_Å": "Zr 0.000 0.000 0.000; F -0.694 -1.526 -0.949; C 2.095 -0.995 2.351; O 1.212 -0.615 1.349; H 3.080 -0.546 2.190; H 1.728 -0.677 3.332; H 2.212 -2.083 2.364; C -2.468 1.677 1.416; O -1.460 0.942 0.807; H -2.606 2.638 0.911; H -2.225 1.872 2.465; H -3.415 1.130 1.379; C 1.591 2.011 -2.082; O 0.915 1.137 -1.242; H 2.626 2.143 -1.752; H 1.604 1.624 -3.105; H 1.106 2.992 -2.092"}}, {"species": "MeOH", "name": "methanol", "formula": "CH4O", "smiles": "CO", "spin": "singlet"}], "run_times": ["search over shapes, conformers and spins, with the learned potential OrbMol-v2, 4 runs (2 to 21 atoms): 10 to 115 s each on 4 vCPUs (AMD EPYC).", "PBE0-D3(BJ) relaxations and vibrations, in the DFT code, 2 runs (17 to 21 atoms): 173 to 233 s each on 8 vCPUs (AMD EPYC).", "single points in four functionals, with PBE0's charges and bond orders, in the DFT code, 3 runs (17 to 23 atoms): 104 to 213 s each on 8 vCPUs (AMD EPYC).", "PBE0-D3(BJ) relaxations and vibrations, in the DFT code, 2 runs (2 to 6 atoms): 4 to 16 s each on 4 vCPUs (AMD EPYC).", "single points in four functionals, with PBE0's charges and bond orders, in the DFT code, 2 runs (2 to 6 atoms): 9 to 20 s each on 4 vCPUs (AMD EPYC).", "PBE0 single points without and with spin–orbit coupling, in the DFT code, 3 runs (17 to 23 atoms): 14 to 27 s each on 8 vCPUs (AMD EPYC).", "CCSD(T) in a triple-zeta basis, and MP2 in a quadruple-zeta one, in the DFT code (21 atoms): 537 s on 32 vCPUs (AMD EPYC).", "PBE0 single points without and with spin–orbit coupling, in the DFT code, 2 runs (2 to 6 atoms): 3 to 7 s each on 4 vCPUs (AMD EPYC).", "CCSD(T) in a triple-zeta basis, and MP2 in a quadruple-zeta one, in the DFT code, 2 runs (2 to 6 atoms): 3 to 5 s each on 4 vCPUs (AMD EPYC).", "CCSD(T) in a triple-zeta basis, and MP2 in a quadruple-zeta one, in the DFT code (17 atoms): 361 s on 16 vCPUs (AMD EPYC).", "search for the saddle point, with the learned potential OrbMol-v2 (23 atoms): 527 s on 4 vCPUs (AMD EPYC).", "PBE0-D3(BJ) saddle search and vibrations, in the DFT code (23 atoms): 283 s on 8 vCPUs (AMD EPYC).", "CCSD(T) in a triple-zeta basis, and MP2 in a quadruple-zeta one, in the DFT code (23 atoms): 32 s on one H100."]}